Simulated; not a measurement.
{"formula": "Sr2Ir3CuGa4", "space_group": "P-4m2", "property": "Mössbauer parameters", "of": {"nucleus": "193Ir"}, "method": {"name": "r²SCAN", "program": "dft", "known_error": "These runs use's own PAW data, which differ from the ground state's."}, "notes": ["Spin–orbit coupling is left out, which can move the gradients at and beside Ir. In our tests it moved some heavy elements' by next to nothing, and Bi's in Bi₂Se₃ by over half."], "caution": "Some of these results are doubtful; see the notes after them.", "structure": {"cell": {"a": 4.302, "c": 10.248}, "sites": [["Sr", "2g", 0, 0.5, 0.2476], ["Ir", "1a", 0, 0, 0], ["Ir", "2g", 0, 0.5, 0.6299], ["Cu", "1b", 0.5, 0.5, 0], ["Ga", "1c", 0.5, 0.5, 0.5], ["Ga", "1d", 0, 0, 0.5], ["Ga", "2g", 0, 0.5, 0.8765]], "relaxed_in": "r²SCAN", "starting_structure": "a calculated one from the Alexandria database"}, "values": {"sites": {"Ir1": {"isomer_shift_mm_per_s": 0.64, "quadrupole_splitting_mm_per_s": 0.99, "Vzz_1e21_V_per_m2": 6.41, "asymmetry": 0, "Vzz_axis": "along c"}, "Ir2": {"isomer_shift_mm_per_s": 1.08, "quadrupole_splitting_mm_per_s": -1.72, "Vzz_1e21_V_per_m2": -11.1, "asymmetry": 0.01, "Vzz_axis": "along c (towards a neighbouring Ga)"}}, "mean_isomer_shift_mm_per_s": 0.94}, "ground_state": {"method": "r²SCAN", "program": "dft", "energy_above_hull_meV_per_atom": 50, "magnetic_order": "none"}, "notes_on_the_results": {"notes": ["The parameters are for atoms at rest. Velocities are for the γ ray of 73 keV. The splitting has the sign of eQVzz, for the ground level's tabulated quadrupole moment Q of +751 mb (Stone, IAEA, INDC(NDS)-0833, 2021). A site's number counts its element's sites in the structure's order.", "At Ir1, a coarser mesh of k-points changes the quadrupole splitting by 0.06 mm/s.", "By Löwdin's projections in the DFT code, Ir1's d orbitals hold 8.17 electrons, and dxy + dx²−y² − (dxz + dyz)/2 − dz² is −0.19, with z along the axis of Vzz; Ir2's d orbitals hold 8.21 electrons, and dxy + dx²−y² − (dxz + dyz)/2 − dz² is +0.05, with z along the axis of Vzz. These counts move charge from anions to cations, so they compare only between sites with like neighbours, and to about 0.03 electron. A positive imbalance makes Vzz more positive, but uneven p orbitals, which aren't counted, often outweigh it.", "The isomer shift is against Ir metal, from the density at the nucleus by a straight line that is fitted to the measured shifts of 7 sites. So few sites make the known error itself unsure, and five of them are complex ions, which we calculated in salts of our own choice."]}, "run_times": {"this_property": ["r²SCAN single point with electric field gradients (10 atoms, 2,048 k-points): 92 s on 4 vCPUs (Intel Xeon).", "r²SCAN single point with electric field gradients on a coarser k-mesh as a check (10 atoms, 968 k-points): 2.9 min on 4 vCPUs (Intel Xeon).", "r²SCAN single point (10 atoms, 486 k-points): 44 s on 4 vCPUs (AMD EPYC).", "Together these used 20 vCPU-minutes."]}}